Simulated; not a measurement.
{"formula": "MnAg2Zn4", "space_group": "Cmmm", "property": "orbital make-up of the electronic states", "method": {"name": "r²SCAN, with Löwdin's projections of the states", "program": "our DFT code", "known_error": "In our tests on 61 crystals, our DFT code and VASP agreed within 0.05 eV on a centre and 1 point on a share nine times in ten, but another choice of orbitals often changes a share by 10 to 60% of itself, and typically moves a centre by 0.1 eV, or by 0.3 for an early metal's d and 0.7 for a metal's p."}, "notes": ["Our DFT code projects the states on free atoms' orbitals, made orthogonal by Löwdin's method, and our own script averages over energy, so counts and shares are approximate.", "A shell's centre is the mean energy of the middle 80% of its filled states, over all its element's atoms, and its marks are the means around their 10% and 90% points. Its count includes its share of the bonds, so a formally empty shell has one too.", "In our tests against measurement (in arXiv:1505.05245 and arXiv:2007.11150), r²SCAN put the d states of Zn and Cd 1.6 to 3.2 eV too high.", "Energies are from the Fermi level, and states are counted down to −12 eV, or −17 for Zn 3d. A shell may have gaps between its marks, so its centre is a mean and needn't be a level. Weight in a distant band can pull a mark far out, and the centre too.", "Densities of states are of both spins, and are converged to about 5%, except beside narrow peaks and in dips. Those at the Fermi level are averaged over about 0.1 eV, so beside a steep edge they take in its tail.", "The remaining notes are on the crystal's structure and ground state.", "r²SCAN can give a metal moments that are too large, or that the real one lacks, and can choose the wrong order."], "caution": "Some of these results are doubtful; see the notes after them.", "values": {"filled_shells": {"Mn 3d": {"electrons_per_atom": 5.7, "centre_eV": -3.18, "lower_mark_eV": -4.7, "upper_mark_eV": -1.4}, "Ag 4d": {"electrons_per_atom": 9.9, "centre_eV": -5.05, "lower_mark_eV": -6.3, "upper_mark_eV": -3.8}, "Zn 3d": {"electrons_per_atom": 10.0, "centre_eV": -7.83, "lower_mark_eV": -8.4, "upper_mark_eV": -7.3}}, "states_at_the_fermi_level_per_eV_per_atom": 0.34, "mean_states_per_eV_per_atom_in_ranges_from_the_fermi_level": {"−1.5 to 0 eV": 0.3, "−0.3 to 0 eV": 0.29, "0 to 0.3 eV": 0.42, "0 to 1.5 eV": 0.33}, "shares_at_the_fermi_level_percent": {"Mn 3d": 31, "Ag 4d": 3, "Zn 3d": 1, "the rest": 65}, "states_at_the_fermi_level_per_eV_per_atom_of_its_element": {"Mn 3d": 0.74, "Ag 4d": 0.035, "Zn 3d": 0.008}}, "structure": {"cell": {"a": 2.831, "b": 27.046, "c": 2.794}, "sites": [["Mn", "2a", 0, 0, 0], ["Ag", "4j", 0, 0.2958, 0.5], ["Zn", "4i", 0, 0.133, 0], ["Zn", "4j", 0, 0.4325, 0.5]], "relaxed_in": "r²SCAN", "starting_structure": "a calculated one from the Alexandria database"}, "ground_state": {"method": "r²SCAN", "program": "our DFT code", "energy_above_hull_meV_per_atom": 62, "magnetic_order": "ferromagnetic", "kind_of_order_is_decided_in_this_method": false}, "notes_on_the_results": {"notes": ["Within 1.5 eV of the Fermi level the density of states, per eV and atom and averaged over about 0.1 eV, is highest (0.44) at +0.15 eV. Within 1.5 eV of the Fermi level it is lowest (0.23) at +0.95 eV.", "The rest of the states lies in shells that aren't named, such as most elements' outer s, or in no orbital, as between the atoms. At the Fermi level it is so large that the named shells are a poor description. Most metals' empty p shells aren't projected on, so their neighbours' counts and shares take in part of that weight.", "The remaining notes are on the crystal's structure and ground state.", "The magnetic order is undecided, since the lowest states are too close to rank with confidence."]}, "run_times": {"this_property": ["Our DFT code, r²SCAN single point with density of states (7 atoms, 13×13×13 k-mesh, 23×23×23 k-mesh for the density of states, spin-polarised): 4.4 min on 16 vCPUs (Intel Xeon)."]}}